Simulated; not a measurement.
{"formula": "FePS", "space_group": "P2_1/c", "property": "point defect", "of": {"defect": "S vacancy"}, "method": {"name": "HSE06 supercell at one k-point, with the atoms held where r²SCAN left them after a search in PBEsol, and corrected for its size", "program": "VASP 6.6.1, with our DFT code for the band gap and the permittivities, and pydefect 0.10.1 for the correction", "known_error": "Seven anion vacancies' levels were 0.5 eV from measured ones on average."}, "notes": ["Charges from +2 to −2 were calculated, in a supercell of 72 atoms whose images lie 10.5 Å apart. There, at one mean-value k-point, away from Γ, VASP relaxed 13 defect structures with PBEsol, and then, with r²SCAN, the best at each charge that the defect held. A relaxation stops, often at its first step in the second functional, once it is predicted to gain under 4 meV more in the first or 8 meV in the second, and that gain is counted. One that runs out of steps may have up to 50 meV left. The size correction (after Kumagai and Oba) uses a static permittivity of 27 to 31 by axis.", "Each charge's spin was chosen at a k-point that splits degenerate levels, and in PBEsol unless another came close there, so a higher one may be the true one.", "HSE06 may make the gap of a non-magnetic compound of Fe far too wide, as it does pyrite's by over 1 eV, so levels may lie nearer one edge or both than is given."], "caution": "Some of these results are doubtful; see the notes after them.", "structure": {"cell": {"a": 5.5, "b": 5.489, "c": 5.544, "beta": 111.11}, "sites": [["Fe", "4e", 0.2235, 0.0008, 0.2075], ["P", "4e", 0.3524, 0.6264, 0.1266], ["S", "4e", 0.1596, 0.1255, 0.8162]], "relaxed_in": "r²SCAN", "starting_structure": "a calculated one from the Materials Project"}, "values": {"host_band_gap_eV": 1.2}, "ground_state": {"method": "r²SCAN", "program": "our DFT code", "energy_above_hull_meV_per_atom": 37, "magnetic_order": "none"}, "notes_on_the_results": {"notes": ["VASP then ran HSE06 on five of the defect's structures and on the perfect cell, with the atoms held. Those are the states that were stable in r²SCAN or might become so, and the hybrid hasn't tested any other charge. The valence-band top is the perfect cell's highest level, moved by r²SCAN's step from its k-point to the true top, and the gap of 1.2 eV is HSE06's by our DFT code.", "A carrier is widely spread in the hybrid. In so small a cell its exchange with itself and the size correction then make its level too deep, so that isn't settled.", "As the Fermi level rises through the gap, the defect's charge seems to go from +1 to 0, then −1. (+1/0) isn't settled, and came out 0.83 eV above the valence-band top and 0.37 eV below the conduction-band bottom. (0/−1) isn't settled, and came out 1.19 eV above the valence-band top and 0.01 eV below the conduction-band bottom.", "Counting from the valence-band top, the study from r²SCAN's energies, in the same gap, has (+1/0) at 0.96 eV; (0/−1) at 0.99 eV.", "At a charge of 0, with two unpaired electrons, its 3 nearest Fe (at first 2.19 Å away) move about 0.1 Å outwards, and its nearest P (at first 2.22 Å away) moves about 0.15 Å outwards. At a charge of −1, with one unpaired electron, its 3 nearest Fe (at first 2.19 Å away) move about 0.1 Å outwards, and its nearest P (at first 2.22 Å away) moves about 0.25 Å inwards. At a charge of +1, with one unpaired electron, its 3 nearest Fe (at first 2.19 Å away) move about 0.15 Å outwards, and its nearest P (at first 2.22 Å away) moves about 0.2 Å outwards.", "At a charge of −1, HSE06 leaves a force of 1.5 eV/Å, net of any in the perfect cell, on an atom, so that state might gain up to some tenths of an eV by relaxing. At a charge of −1 a carrier has a wide orbital, which in so small a cell gains up to 0.14 eV too much by exchange with itself, so it may be bound that much less.", "At a charge of +1, 0 and −1 the host's own atoms have taken moments in the hybrid, which the runs without spin lack. That can make it far too stable, so these levels and energies can't be trusted. This method has missed carriers that trap themselves on low-spin Co in its oxides, so it may miss one on Fe here, and a level near a band edge may in truth be deeper.", "In r²SCAN another spin lay about as low at a charge of 0. The hybrid wasn't run with that spin, so such a charge may be more stable than it seems here.", "The remaining notes are on the crystal's structure and ground state.", "The crystal lies 37 meV per atom above another structure of this formula, one from our own calculations in space group P2_1/c too but with its atoms arranged differently.", "At its size, the gap in r²SCAN is typically 20 to 40% too narrow, by our tests, and can be under half the real one."]}, "run_times": {"this_property": ["Our DFT code, r²SCAN single point (12 atoms, 72 k-points): 7 s on 4 vCPUs (AMD EPYC).", "Our DFT code, HSE06 single point with band energies (12 atoms, 96 k-points, bands at 4 k-points): 2.2 min on 16 vCPUs (AMD EPYC).", "Our DFT code, r²SCAN single point with band energies (12 atoms, 144 k-points, bands at 4 k-points): 12 s on 4 vCPUs (AMD EPYC).", "Our DFT code, r²SCAN DFPT Γ-point phonons, permittivity and Born charges with their ground state (12 atoms, 150 k-points, further k-points of its own for the field's response): 37 s on 16 vCPUs (AMD EPYC).", "pydefect, finite-size charge corrections, 18 runs: 2 to 3 s each on 4 vCPUs (AMD EPYC), summing to 44 s.", "Its runs, timed or not, include those on the perfect crystal, and the semilocal search for the defect's structures."]}}